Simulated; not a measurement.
{"material": "amorphous Si₁O₀.₈N₀.₈ on InGaP₂", "family": "amorphous insulators on silicon, germanium and other cubic channels", "design": {"channel": "InGaP2", "host": "Si", "guest": null, "share": 0.1, "nitrogen": 0.5}, "what": "one periodic stack of amorphous Si₁O₀.₈N₀.₈ and InGaP₂(001), with two interfaces", "formula": "Ga24In24N54O55P40Si62", "method": "A stack is periodic, with two abrupt interfaces on InGaP₂(001), and has no native oxide, interlayer, hydrogen or fixed charge. Both of the channel's faces end in Ga and In. The insulator has just enough extra anions to take the electrons of the faces' cut bonds. The channel is an unstrained, ordered cell of eight atoms, and not a random alloy. The insulator was melted and quenched between the faces by the learned potential PET-MAD, with every mass set to 25 u, under restraints that keep the channel whole, its back bonds free of anions, the anions apart and the film unpolarised. Then r²SCAN relaxed it for up to about eight steps at one k-point, with the channel's inner planes held, and lined up the two sides by the potentials at their atoms. The insulator's edges are medians over 5 cells of the glass alone, which PET-MAD quenched and r²SCAN relaxed. They are from PBE0 with 1/ε∞ of exact exchange, in one snapshot of PET-MAD's zero-point and 300 K vibrations. The channel's edges are HSE06's at r²SCAN's lattice, with the valence edge raised as spin–orbit coupling raises r²SCAN's. The code is our DFT code, but for the channel's lattice and spin–orbit shift and the glass's ε∞, which are VASP's.", "check_against_measurements": {"summary": "This method failed its check, against internal photoemission from one group on 12 channels and photoemission from seven groups on silicon. Between channels, a change in the insulator's conduction edge over the channel's valence edge was 0.68 eV off (root mean square), where 0.5 was allowed and predicting no change gives 0.70. A change of insulator was 0.69 eV off for electrons, against 0.64, and 0.87 for holes, against 0.92. Without silica, both were about twice as far off as predicting no change. Against internal photoemission, the conduction edges of insulators other than silica lay 0.5 eV too low on silicon, on average, and 0.5 eV too high on germanium. Barriers for holes were 0.7 eV too high on average, and Al₂O₃'s and HfO₂'s on silicon 0.9 to 2.3 eV too high. Nine of the alloy channels weren't compared, SiGe among them. The channel's gap, which the barrier for electrons subtracts, is unchecked, as are the density, the permittivity and the bonds.", "properties": {}}, "caveats": ["The potential feels no long-range field, and it sets where the ions near the interface end up, and so the interface's dipole. Melting eight pairs again in r²SCAN moved their mean barriers by up to 0.7 eV, and the standard errors leave that out.", "A stack has a gap if r²SCAN gives it over 0.3 eV at its one k-point. The others are averaged in, and the mean is unsound if they are the majority.", "By our own rule, a cell is partly crystallised if its cations' strongest Bragg peak is over half a perfect crystal's. Glassy ones have 0.15 to 0.4 of it, and some lie between.", "The hybrid's gaps of these glasses can miss those of real films by about 2 eV either way. Silica's is 9.9 eV against a measured 8.9 (Afanas'ev and Stesmans, 2000)."], "this_stack": {"electron_barrier_ev": 2.15, "hole_barrier_ev": 2.537, "r2scan_gap_at_one_k_point_ev": 0.518}, "mean_of_all_stacks": {"electron_barrier_ev": 2.979, "hole_barrier_ev": 1.707, "percent_with_a_gap": 60.0}, "partly_crystallised": false, "strongest_bragg_peak_of_the_cations": 0.176, "mean_atom_of_the_channel_faces": {"bonds_to_insulator_anions": 1.875, "bonds_to_insulator_cations": 0.375, "bonds_along_the_face": 0.0, "share_with_under_four_bonds": 0.25}, "largest_force_left_ev_angstrom": 0.475, "quench_ps": 13.8, "structure_from_learned_potential": {"lattice_angstrom": [[11.355, 0.0, 0.0], [0.0, 11.355, 0.0], [0.0, 0.0, 32.946]], "sites_fractional": [["Ga", 0.9462, 0.9815, 0.4264], ["In", 0.2428, 0.246, 0.4341], ["Ga", 0.0249, 0.5091, 0.4312], ["In", 0.2554, 0.7636, 0.4384], ["Ga", 0.4804, 0.9845, 0.4219], ["In", 0.6468, 0.18, 0.4356], ["Ga", 0.5583, 0.4858, 0.433], ["In", 0.7373, 0.7259, 0.4294], ["P", 0.1196, 0.3729, 0.3882], ["P", 0.3761, 0.1296, 0.3843], ["P", 0.1067, 0.8732, 0.3913], ["P", 0.39, 0.6174, 0.3963], ["P", 0.6242, 0.3577, 0.3827], ["P", 0.8643, 0.1379, 0.3902], ["P", 0.6105, 0.8622, 0.385], ["P", 0.8855, 0.6116, 0.3871], ["Ga", 0.9916, 0.2455, 0.3463], ["In", 0.2409, 0.9932, 0.3457], ["Ga", 0.9992, 0.7469, 0.347], ["In", 0.2569, 0.5048, 0.347], ["Ga", 0.4951, 0.2493, 0.3425], ["In", 0.7486, 0.9984, 0.3456], ["Ga", 0.4913, 0.7418, 0.3458], ["In", 0.7502, 0.4951, 0.3434], ["P", 0.1144, 0.125, 0.3016], ["P", 0.3856, 0.375, 0.3016], ["P", 0.1144, 0.625, 0.3016], ["P", 0.3856, 0.875, 0.3016], ["P", 0.6144, 0.125, 0.3016], ["P", 0.8856, 0.375, 0.3016], ["P", 0.6144, 0.625, 0.3016], ["P", 0.8856, 0.875, 0.3016], ["Ga", 0.0, 0.0, 0.2585], ["In", 0.25, 0.25, 0.2585], ["Ga", 0.0, 0.5, 0.2585], ["In", 0.25, 0.75, 0.2585], ["Ga", 0.5, 0.0, 0.2585], ["In", 0.75, 0.25, 0.2585], ["Ga", 0.5, 0.5, 0.2585], ["In", 0.75, 0.75, 0.2585], ["P", 0.1144, 0.375, 0.2154], ["P", 0.3856, 0.125, 0.2154], ["P", 0.1144, 0.875, 0.2154], ["P", 0.3856, 0.625, 0.2154], ["P", 0.6144, 0.375, 0.2154], ["P", 0.8856, 0.125, 0.2154], ["P", 0.6144, 0.875, 0.2154], ["P", 0.8856, 0.625, 0.2154], ["Ga", 0.0, 0.25, 0.1723], ["In", 0.25, 0.0, 0.1723], ["Ga", 0.0, 0.75, 0.1723], ["In", 0.25, 0.5, 0.1723], ["Ga", 0.5, 0.25, 0.1723], ["In", 0.75, 0.0, 0.1723], ["Ga", 0.5, 0.75, 0.1723], ["In", 0.75, 0.5, 0.1723], ["P", 0.1144, 0.125, 0.1292], ["P", 0.3856, 0.375, 0.1292], ["P", 0.1144, 0.625, 0.1292], ["P", 0.3856, 0.875, 0.1292], ["P", 0.6144, 0.125, 0.1292], ["P", 0.8856, 0.375, 0.1292], ["P", 0.6144, 0.625, 0.1292], ["P", 0.8856, 0.875, 0.1292], ["Ga", 0.9988, 0.0071, 0.0864], ["In", 0.2553, 0.2441, 0.0866], ["Ga", 0.0006, 0.5031, 0.0857], ["In", 0.2564, 0.7418, 0.0856], ["Ga", 0.5045, 0.9978, 0.086], ["In", 0.7495, 0.2553, 0.0866], ["Ga", 0.5038, 0.4941, 0.0844], ["In", 0.757, 0.7486, 0.0859], ["P", 0.1198, 0.3727, 0.0459], ["P", 0.3895, 0.122, 0.0408], ["P", 0.1312, 0.8888, 0.0468], ["P", 0.3906, 0.615, 0.0394], ["P", 0.6348, 0.3866, 0.0397], ["P", 0.8837, 0.1339, 0.044], ["P", 0.6244, 0.878, 0.044], ["P", 0.9086, 0.646, 0.0409], ["Ga", 0.0208, 0.2369, 0.001], ["In", 0.2973, 0.949, 0.0003], ["Ga", 0.0045, 0.8128, 0.9977], ["In", 0.2341, 0.5007, 0.9975], ["Ga", 0.5147, 0.2478, 0.0035], ["In", 0.7516, 0.0092, 0.9978], ["Ga", 0.5272, 0.7396, 0.0011], ["In", 0.7618, 0.5492, 0.997], ["Si", 0.1865, 0.7239, 0.5484], ["N", 0.4278, 0.8433, 0.9726], ["N", 0.3305, 0.7279, 0.728], ["O", 0.0375, 0.443, 0.4827], ["O", 0.8208, 0.4649, 0.8276], ["N", 0.116, 0.2482, 0.6168], ["Si", 0.6027, 0.6477, 0.9161], ["N", 0.0742, 0.1033, 0.9657], ["Si", 0.5369, 0.1284, 0.8475], ["N", 0.8932, 0.6936, 0.5898], ["Si", 0.6406, 0.9292, 0.622], ["O", 0.0489, 0.6338, 0.6485], ["O", 0.5839, 0.9865, 0.833], ["N", 0.8316, 0.1236, 0.9382], ["N", 0.665, 0.0735, 0.6015], ["N", 0.0344, 0.8745, 0.8225], ["Si", 0.2844, 0.8659, 0.7196], ["O", 0.8138, 0.11, 0.8592], ["O", 0.535, 0.5888, 0.7066], ["O", 0.8978, 0.6728, 0.8347], ["Si", 0.271, 0.3338, 0.7336], ["N", 0.0185, 0.463, 0.8803], ["N", 0.2679, 0.5171, 0.867], ["Si", 0.7912, 0.1596, 0.6152], ["Si", 0.5745, 0.0589, 0.9256], ["Si", 0.9543, 0.0289, 0.9467], ["O", 0.2139, 0.2951, 0.8414], ["Si", 0.8474, 0.4774, 0.7299], ["O", 0.5528, 0.3974, 0.7555], ["Si", 0.0675, 0.4678, 0.5302], ["Si", 0.5934, 0.2624, 0.6572], ["Si", 0.2701, 0.6022, 0.7223], ["N", 0.2808, 0.7645, 0.513], ["O", 0.6547, 0.7758, 0.727], ["Si", 0.7288, 0.5546, 0.5064], ["N", 0.1522, 0.7732, 0.595], ["O", 0.9851, 0.2438, 0.6848], ["Si", 0.2186, 0.0516, 0.5668], ["O", 0.9898, 0.8155, 0.5114], ["O", 0.212, 0.9193, 0.7597], ["Si", 0.4249, 0.8349, 0.9217], ["Si", 0.2261, 0.3096, 0.5847], ["N", 0.1294, 0.567, 0.9493], ["N", 0.5462, 0.7739, 0.8908], ["N", 0.3881, 0.1476, 0.8533], ["Si", 0.7609, 0.452, 0.9149], ["O", 0.2126, 0.859, 0.6766], ["Si", 0.4877, 0.2963, 0.782], ["Si", 0.2835, 0.1558, 0.5102], ["Si", 0.0797, 0.9738, 0.861], ["Si", 0.591, 0.1791, 0.5738], ["N", 0.3724, 0.2399, 0.4822], ["Si", 0.0862, 0.4959, 0.7672], ["N", 0.7501, 0.2465, 0.6564], ["N", 0.7857, 0.8682, 0.8522], ["O", 0.5667, 0.3542, 0.4679], ["Si", 0.6401, 0.8799, 0.8693], ["N", 0.6098, 0.1726, 0.8912], ["Si", 0.0531, 0.1116, 0.6046], ["O", 0.8494, 0.812, 0.7719], ["O", 0.4404, 0.3654, 0.9719], ["O", 0.0643, 0.6618, 0.4524], ["O", 0.954, 0.4274, 0.5577], ["O", 0.7901, 0.3441, 0.7283], ["O", 0.5636, 0.9367, 0.6631], ["N", 0.3736, 0.9057, 0.4538], ["O", 0.3329, 0.3882, 0.606], ["O", 0.3782, 0.9714, 0.7082], ["N", 0.6383, 0.6615, 0.9658], ["N", 0.9161, 0.0809, 0.6256], ["Si", 0.1512, 0.8833, 0.634], ["N", 0.3052, 0.004, 0.5276], ["Si", 0.4923, 0.4087, 0.9287], ["Si", 0.0979, 0.9657, 0.7846], ["Si", 0.0962, 0.2145, 0.8394], ["O", 0.6939, 0.6616, 0.8048], ["N", 0.8591, 0.6327, 0.5058], ["Si", 0.3702, 0.8853, 0.5046], ["Si", 0.1271, 0.5568, 0.8589], ["N", 0.1202, 0.5749, 0.724], ["O", 0.4687, 0.4006, 0.54], ["Si", 0.1129, 0.2883, 0.6662], ["O", 0.1214, 0.8059, 0.9561], ["Si", 0.6423, 0.0612, 0.7809], ["O", 0.8123, 0.3311, 0.8856], ["Si", 0.5073, 0.0197, 0.6984], ["Si", 0.875, 0.901, 0.4946], ["N", 0.7661, 0.6002, 0.7282], ["N", 0.9724, 0.9695, 0.8972], ["N", 0.6726, 0.6528, 0.5502], ["Si", 0.6239, 0.8119, 0.5417], ["Si", 0.0468, 0.5279, 0.6791], ["Si", 0.8577, 0.3348, 0.5407], ["N", 0.4388, 0.9883, 0.9098], ["Si", 0.8242, 0.9845, 0.8853], ["O", 0.7515, 0.4179, 0.5216], ["N", 0.0677, 0.0846, 0.5542], ["O", 0.1338, 0.4284, 0.6616], ["N", 0.7662, 0.854, 0.53], ["Si", 0.3211, 0.0671, 0.8911], ["O", 0.1765, 0.3971, 0.5495], ["O", 0.0034, 0.9866, 0.7489], ["Si", 0.022, 0.1337, 0.5069], ["Si", 0.0223, 0.4619, 0.9346], ["O", 0.5127, 0.8575, 0.5167], ["Si", 0.4676, 0.4098, 0.5893], ["N", 0.8713, 0.4768, 0.9473], ["O", 0.2643, 0.1659, 0.9223], ["Si", 0.1257, 0.2032, 0.9314], ["O", 0.9456, 0.4804, 0.7648], ["Si", 0.4935, 0.4571, 0.7155], ["Si", 0.0011, 0.6781, 0.4968], ["Si", 0.8231, 0.7184, 0.5488], ["Si", 0.8989, 0.8115, 0.8235], ["Si", 0.8591, 0.3144, 0.6852], ["Si", 0.161, 0.7027, 0.926], ["N", 0.1772, 0.0188, 0.6156], ["O", 0.4123, 0.3377, 0.8969], ["O", 0.8017, 0.2514, 0.5769], ["O", 0.6388, 0.3915, 0.9315], ["N", 0.6841, 0.9598, 0.9104], ["N", 0.0776, 0.3305, 0.953], ["N", 0.4805, 0.5528, 0.9128], ["Si", 0.3559, 0.6023, 0.8914], ["Si", 0.6094, 0.6585, 0.6015], ["Si", 0.8898, 0.9469, 0.6513], ["N", 0.0042, 0.8605, 0.6425], ["N", 0.5756, 0.1852, 0.8006], ["Si", 0.8638, 0.9685, 0.7463], ["O", 0.0991, 0.6852, 0.8811], ["O", 0.1099, 0.5607, 0.8095], ["O", 0.7735, 0.8909, 0.6313], ["N", 0.6542, 0.5867, 0.4634], ["Si", 0.7665, 0.1878, 0.8976], ["N", 0.3418, 0.4671, 0.72], ["N", 0.8984, 0.9168, 0.9748], ["N", 0.1069, 0.0771, 0.8203], ["O", 0.1603, 0.3719, 0.7626], ["N", 0.5725, 0.1842, 0.5257], ["O", 0.5825, 0.1133, 0.9713], ["N", 0.838, 0.866, 0.4467], ["N", 0.1527, 0.1656, 0.4835], ["O", 0.4316, 0.3628, 0.8205], ["O", 0.5448, 0.3811, 0.678], ["Si", 0.0076, 0.7298, 0.6154], ["N", 0.9116, 0.4617, 0.6831], ["Si", 0.7768, 0.5965, 0.84], ["N", 0.9423, 0.0297, 0.483], ["N", 0.782, 0.0451, 0.776], ["O", 0.3749, 0.2542, 0.7539], ["Si", 0.4932, 0.2957, 0.5052], ["O", 0.526, 0.1531, 0.6797], ["N", 0.5864, 0.8128, 0.5929], ["Si", 0.6552, 0.6565, 0.6967], ["O", 0.6683, 0.6589, 0.6477], ["O", 0.519, 0.5435, 0.6017], ["N", 0.2832, 0.19, 0.5619], ["Si", 0.741, 0.7136, 0.7611], ["O", 0.0628, 0.1918, 0.8868], ["N", 0.5511, 0.2878, 0.6069], ["N", 0.7138, 0.576, 0.8867], ["O", 0.5697, 0.0159, 0.7423], ["O", 0.9834, 0.2927, 0.823], ["Si", 0.9193, 0.3875, 0.8518], ["O", 0.8437, 0.9617, 0.6981], ["N", 0.0943, 0.6163, 0.5327], ["O", 0.9246, 0.244, 0.5112], ["N", 0.3108, 0.7345, 0.9096], ["O", 0.2182, 0.2511, 0.6974], ["Si", 0.3514, 0.2993, 0.8548], ["O", 0.2134, 0.9728, 0.8817]]}, "structure_after_r2scan": {"lattice_angstrom": [[11.355, 0.0, 0.0], [0.0, 11.355, 0.0], [0.0, 0.0, 32.946]], "sites_fractional": [["Ga", 0.9453, 0.9711, 0.4276], ["In", 0.2378, 0.2377, 0.4346], ["Ga", 0.0186, 0.5045, 0.4315], ["In", 0.2419, 0.7511, 0.4403], ["Ga", 0.4571, 0.9634, 0.4186], ["In", 0.6883, 0.2318, 0.4355], ["Ga", 0.5449, 0.4927, 0.4312], ["In", 0.7339, 0.7204, 0.4302], ["P", 0.1188, 0.3704, 0.3894], ["P", 0.3777, 0.1273, 0.3856], ["P", 0.1036, 0.8698, 0.391], ["P", 0.3842, 0.6149, 0.3975], ["P", 0.6154, 0.3673, 0.3799], ["P", 0.8626, 0.1317, 0.392], ["P", 0.606, 0.8585, 0.3867], ["P", 0.885, 0.6109, 0.3876], ["Ga", 0.993, 0.2494, 0.3461], ["In", 0.239, 0.9903, 0.3453], ["Ga", 0.9975, 0.7459, 0.3461], ["In", 0.2544, 0.5014, 0.3466], ["Ga", 0.493, 0.2444, 0.3415], ["In", 0.7421, 0.9943, 0.3455], ["Ga", 0.4894, 0.7395, 0.3454], ["In", 0.753, 0.4987, 0.3422], ["P", 0.1144, 0.125, 0.3016], ["P", 0.3856, 0.375, 0.3016], ["P", 0.1144, 0.625, 0.3016], ["P", 0.3856, 0.875, 0.3016], ["P", 0.6144, 0.125, 0.3016], ["P", 0.8856, 0.375, 0.3016], ["P", 0.6144, 0.625, 0.3016], ["P", 0.8856, 0.875, 0.3016], ["Ga", 0.0, 0.0, 0.2585], ["In", 0.25, 0.25, 0.2585], ["Ga", 0.0, 0.5, 0.2585], ["In", 0.25, 0.75, 0.2585], ["Ga", 0.5, 0.0, 0.2585], ["In", 0.75, 0.25, 0.2585], ["Ga", 0.5, 0.5, 0.2585], ["In", 0.75, 0.75, 0.2585], ["P", 0.1144, 0.375, 0.2154], ["P", 0.3856, 0.125, 0.2154], ["P", 0.1144, 0.875, 0.2154], ["P", 0.3856, 0.625, 0.2154], ["P", 0.6144, 0.375, 0.2154], ["P", 0.8856, 0.125, 0.2154], ["P", 0.6144, 0.875, 0.2154], ["P", 0.8856, 0.625, 0.2154], ["Ga", 0.0, 0.25, 0.1723], ["In", 0.25, 0.0, 0.1723], ["Ga", 0.0, 0.75, 0.1723], ["In", 0.25, 0.5, 0.1723], ["Ga", 0.5, 0.25, 0.1723], ["In", 0.75, 0.0, 0.1723], ["Ga", 0.5, 0.75, 0.1723], ["In", 0.75, 0.5, 0.1723], ["P", 0.1144, 0.125, 0.1292], ["P", 0.3856, 0.375, 0.1292], ["P", 0.1144, 0.625, 0.1292], ["P", 0.3856, 0.875, 0.1292], ["P", 0.6144, 0.125, 0.1292], ["P", 0.8856, 0.375, 0.1292], ["P", 0.6144, 0.625, 0.1292], ["P", 0.8856, 0.875, 0.1292], ["Ga", 0.9975, 0.0071, 0.0863], ["In", 0.2537, 0.2457, 0.0866], ["Ga", 0.9995, 0.5028, 0.0856], ["In", 0.2554, 0.7423, 0.0857], ["Ga", 0.5027, 0.9979, 0.086], ["In", 0.7481, 0.2562, 0.0866], ["Ga", 0.5016, 0.4938, 0.0845], ["In", 0.7553, 0.7498, 0.0856], ["P", 0.1146, 0.3698, 0.0455], ["P", 0.3856, 0.1204, 0.0414], ["P", 0.1257, 0.8859, 0.0469], ["P", 0.3847, 0.6116, 0.0398], ["P", 0.6303, 0.385, 0.0396], ["P", 0.8783, 0.1314, 0.0438], ["P", 0.6192, 0.8762, 0.0437], ["P", 0.905, 0.6441, 0.0404], ["Ga", 0.0146, 0.2329, 0.001], ["In", 0.2904, 0.9502, 0.0007], ["Ga", 0.9963, 0.8088, 0.9982], ["In", 0.2282, 0.499, 0.9973], ["Ga", 0.5092, 0.2461, 0.0037], ["In", 0.7435, 0.0073, 0.9973], ["Ga", 0.52, 0.7354, 0.0018], ["In", 0.7551, 0.5447, 0.9972], ["Si", 0.181, 0.7148, 0.5497], ["N", 0.4161, 0.837, 0.9745], ["N", 0.3212, 0.721, 0.7292], ["O", 0.0257, 0.4393, 0.4835], ["O", 0.8095, 0.4597, 0.8275], ["N", 0.1122, 0.2406, 0.6168], ["Si", 0.5917, 0.6416, 0.9172], ["N", 0.067, 0.099, 0.9655], ["Si", 0.5279, 0.1119, 0.8468], ["N", 0.8835, 0.6857, 0.5911], ["Si", 0.6333, 0.925, 0.6191], ["O", 0.0435, 0.6292, 0.6489], ["O", 0.5611, 0.9691, 0.8389], ["N", 0.822, 0.1171, 0.9374], ["N", 0.6617, 0.0688, 0.5994], ["N", 0.0205, 0.87, 0.8225], ["Si", 0.2763, 0.8596, 0.7202], ["O", 0.8023, 0.1017, 0.8593], ["O", 0.5244, 0.5798, 0.7066], ["O", 0.8842, 0.6686, 0.8339], ["Si", 0.2579, 0.3275, 0.7339], ["N", 0.008, 0.4591, 0.8801], ["N", 0.2573, 0.5141, 0.8671], ["Si", 0.7858, 0.1513, 0.6155], ["Si", 0.5631, 0.0546, 0.9262], ["Si", 0.9471, 0.0243, 0.9469], ["O", 0.2055, 0.2885, 0.8415], ["Si", 0.8365, 0.4745, 0.7291], ["O", 0.5404, 0.384, 0.7535], ["Si", 0.0596, 0.4596, 0.531], ["Si", 0.5829, 0.2581, 0.6534], ["Si", 0.2607, 0.5957, 0.7223], ["N", 0.2756, 0.7549, 0.5146], ["O", 0.6379, 0.7702, 0.7269], ["Si", 0.7237, 0.5484, 0.5059], ["N", 0.1455, 0.7651, 0.5959], ["O", 0.9743, 0.2413, 0.6839], ["Si", 0.2164, 0.0441, 0.567], ["O", 0.983, 0.8054, 0.5134], ["O", 0.2041, 0.914, 0.7602], ["Si", 0.4129, 0.8295, 0.9236], ["Si", 0.2219, 0.3016, 0.5842], ["N", 0.1188, 0.562, 0.9496], ["N", 0.5338, 0.7672, 0.8931], ["N", 0.3798, 0.1392, 0.8531], ["Si", 0.7501, 0.4463, 0.9147], ["O", 0.2049, 0.8515, 0.6773], ["Si", 0.4738, 0.2882, 0.7818], ["Si", 0.2835, 0.1472, 0.5104], ["Si", 0.0677, 0.9692, 0.861], ["Si", 0.607, 0.1826, 0.5693], ["N", 0.3717, 0.2299, 0.4816], ["Si", 0.0745, 0.4914, 0.7672], ["N", 0.7406, 0.2407, 0.6555], ["N", 0.7725, 0.8623, 0.854], ["O", 0.5651, 0.3491, 0.4651], ["Si", 0.6264, 0.874, 0.8719], ["N", 0.5998, 0.1645, 0.8905], ["Si", 0.0493, 0.1036, 0.6049], ["O", 0.8318, 0.8125, 0.772], ["O", 0.4316, 0.3618, 0.9725], ["O", 0.0639, 0.6559, 0.454], ["O", 0.947, 0.4156, 0.5589], ["O", 0.7785, 0.3412, 0.7271], ["O", 0.5507, 0.9316, 0.6591], ["N", 0.3563, 0.8963, 0.454], ["O", 0.3298, 0.3825, 0.604], ["O", 0.3728, 0.9633, 0.7085], ["N", 0.6298, 0.6549, 0.9667], ["N", 0.9112, 0.0748, 0.626], ["Si", 0.1445, 0.8756, 0.6344], ["N", 0.305, 0.9955, 0.5286], ["Si", 0.4819, 0.4024, 0.9286], ["Si", 0.0877, 0.9591, 0.7846], ["Si", 0.0864, 0.2097, 0.8389], ["O", 0.6809, 0.6563, 0.8044], ["N", 0.8543, 0.6245, 0.5063], ["Si", 0.3635, 0.875, 0.5046], ["Si", 0.1166, 0.5531, 0.8589], ["N", 0.1109, 0.5689, 0.724], ["O", 0.467, 0.3932, 0.5369], ["Si", 0.1033, 0.2832, 0.6657], ["O", 0.1105, 0.8005, 0.9565], ["Si", 0.6436, 0.0803, 0.7713], ["O", 0.8026, 0.3255, 0.8853], ["Si", 0.4952, 0.0176, 0.6933], ["Si", 0.871, 0.8932, 0.4956], ["N", 0.7552, 0.5981, 0.7279], ["N", 0.9622, 0.9639, 0.8976], ["N", 0.6678, 0.6445, 0.5496], ["Si", 0.6185, 0.8027, 0.54], ["Si", 0.038, 0.5226, 0.6789], ["Si", 0.8517, 0.3267, 0.5394], ["N", 0.425, 0.984, 0.9128], ["Si", 0.8122, 0.9783, 0.8873], ["O", 0.7477, 0.4095, 0.5193], ["N", 0.065, 0.0778, 0.5548], ["O", 0.1244, 0.423, 0.6613], ["N", 0.7611, 0.8469, 0.5304], ["Si", 0.3105, 0.0609, 0.8911], ["O", 0.1691, 0.3872, 0.5491], ["O", 0.9951, 0.9753, 0.7481], ["Si", 0.0201, 0.1249, 0.5073], ["Si", 0.0117, 0.457, 0.9346], ["O", 0.5076, 0.8455, 0.5141], ["Si", 0.4634, 0.4037, 0.5862], ["N", 0.8604, 0.4705, 0.9474], ["O", 0.2532, 0.1625, 0.9209], ["Si", 0.1152, 0.1995, 0.9306], ["O", 0.9339, 0.4773, 0.7643], ["Si", 0.4823, 0.4476, 0.7139], ["Si", 0.9965, 0.6689, 0.4979], ["Si", 0.8185, 0.7115, 0.5489], ["Si", 0.8841, 0.8082, 0.8246], ["Si", 0.8484, 0.3119, 0.6841], ["Si", 0.1499, 0.6977, 0.9263], ["N", 0.1733, 0.0102, 0.6158], ["O", 0.4012, 0.3316, 0.8971], ["O", 0.7858, 0.2421, 0.5749], ["O", 0.6285, 0.3851, 0.9313], ["N", 0.6725, 0.9524, 0.9133], ["N", 0.0667, 0.3259, 0.9528], ["N", 0.4695, 0.5467, 0.9137], ["Si", 0.3458, 0.5978, 0.8918], ["Si", 0.6021, 0.6525, 0.6002], ["Si", 0.8815, 0.9398, 0.651], ["N", 0.9968, 0.8544, 0.6425], ["N", 0.5639, 0.1756, 0.7995], ["Si", 0.8553, 0.9601, 0.7458], ["O", 0.0877, 0.6808, 0.8814], ["O", 0.099, 0.5558, 0.8094], ["O", 0.7647, 0.8861, 0.6307], ["N", 0.6484, 0.5811, 0.4633], ["Si", 0.7551, 0.1819, 0.8968], ["N", 0.3308, 0.4592, 0.7199], ["N", 0.8914, 0.9149, 0.9762], ["N", 0.0957, 0.0716, 0.82], ["O", 0.1481, 0.3669, 0.7629], ["N", 0.5838, 0.1811, 0.521], ["O", 0.5738, 0.1122, 0.9716], ["N", 0.8343, 0.8594, 0.4477], ["N", 0.1511, 0.1588, 0.4844], ["O", 0.4237, 0.3555, 0.8209], ["O", 0.5332, 0.375, 0.6754], ["Si", 1.0, 0.7233, 0.6155], ["N", 0.9016, 0.4588, 0.6826], ["Si", 0.7641, 0.5912, 0.8398], ["N", 0.9423, 0.0198, 0.4842], ["N", 0.7794, 0.0485, 0.7742], ["O", 0.3588, 0.2461, 0.7551], ["Si", 0.4931, 0.2871, 0.5029], ["O", 0.5078, 0.1496, 0.6734], ["N", 0.5798, 0.8061, 0.5909], ["Si", 0.6424, 0.651, 0.6964], ["O", 0.6554, 0.6536, 0.6473], ["O", 0.5115, 0.5378, 0.5996], ["N", 0.2805, 0.1824, 0.5618], ["Si", 0.7259, 0.7103, 0.7609], ["O", 0.0516, 0.1872, 0.8862], ["N", 0.5504, 0.2849, 0.6026], ["N", 0.7029, 0.5708, 0.8869], ["O", 0.5713, 0.0276, 0.7347], ["O", 0.974, 0.2891, 0.8226], ["Si", 0.9093, 0.3834, 0.8514], ["O", 0.8338, 0.9526, 0.6977], ["N", 0.0882, 0.6073, 0.5343], ["O", 0.9192, 0.2342, 0.5108], ["N", 0.2997, 0.7286, 0.9111], ["O", 0.2055, 0.2445, 0.6978], ["Si", 0.3433, 0.2898, 0.855], ["O", 0.202, 0.9678, 0.8813]]}, "definitions": "The barrier for holes is the channel's valence edge less the insulator's, and that for electrons is the insulator's conduction edge less the channel's. By our own rule, the glass's valence edge passes over one filled level for every 20 anions, which in oxides usually puts it 0.2 to 0.7 eV under the highest, and with nitrogen can put it further. Its conduction edge passes over up to as many empty levels that are spread over fewer than ten atoms.", "run_times": ["r²SCAN and HSE06 on the channel's crystal in our DFT code (8 atoms): 85 s on 16 vCPUs (Intel Xeon).", "melt, quench and vibrations of the glass with PET-MAD, 6 runs (125 atoms): 1,807 to 3,124 s each on 4 vCPUs (AMD EPYC).", "r²SCAN relaxation of the glass in our DFT code, 5 runs (125 atoms): 89 to 434 s each on 16 vCPUs (AMD EPYC).", "levels of the glass in our DFT code, once with HSE06 and twice with dielectric-dependent PBE0, 5 runs (125 atoms): 281 to 481 s each on 16 vCPUs (AMD EPYC, Intel Xeon).", "r²SCAN relaxation of the glass in our DFT code, with no result: 279 s on 16 vCPUs (AMD EPYC).", "melt and quench of the insulator on the channel with PET-MAD, 10 runs (259 atoms): 778 to 1,997 s each on 16 vCPUs (AMD EPYC, Intel Xeon).", "r²SCAN relaxation of the stack in our DFT code, 10 runs (259 atoms): 233 to 857 s each on 16 vCPUs (AMD EPYC, Intel Xeon)."]}